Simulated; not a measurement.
{"formula": "C30H24N4O2", "space_group": "P1", "property": "band gap", "method": {"name": "HSE06, without phonons or spin–orbit coupling, but for the values that name the coupling", "program": "dft", "known_error": ""}, "notes": ["Coordinates of k are in the reciprocal axes of the conventional cell."], "structure": {"cell": {"a": 7.937, "b": 8.89, "c": 9.45, "alpha": 107.28, "beta": 113.2, "gamma": 95.66}, "sites": [["C", "1a", 0, 0, 0], ["C", "1a", 0.0028, 0.1871, 0.2402], ["C", "1a", 0.1255, 0.4919, 1.006], ["C", "1a", 0.155, 0.5486, 0.17], ["C", "1a", 0.1793, 0.1395, 0.2959], ["C", "1a", 0.1824, 0.027, 0.1534], ["C", "1a", 0.2371, 0.3977, 0.9579], ["C", "1a", 0.2949, 0.5067, 0.2856], ["C", "1a", 0.337, 0.9652, 0.1586], ["C", "1a", 0.3455, 0.864, 0.0056], ["C", "1a", 0.3781, 0.3571, 0.0753], ["C", "1a", 0.4048, 0.4095, 0.2388], ["C", "1a", 0.526, 0.975, 0.6854], ["C", "1a", 0.5578, 0.0937, 0.8473], ["C", "1a", 0.642, 0.7839, 0.2842], ["C", "1a", 0.6493, 0.9481, 0.3529], ["C", "1a", 0.6591, 0.5062, 0.7361], ["C", "1a", 0.6694, 0.25, 0.1175], ["C", "1a", 0.6785, 0.5952, 0.8928], ["C", "1a", 0.7177, 0.1404, 0.0041], ["C", "1a", 0.7543, 0.5765, 0.6665], ["C", "1a", 0.8056, 0.7293, 0.3373], ["C", "1a", 0.7912, 0.753, 0.9781], ["C", "1a", 0.8196, 0.0551, 0.4792], ["C", "1a", 0.8646, 0.7355, 0.7513], ["C", "1a", 0.8836, 0.8251, 0.9074], ["C", "1a", 0.8954, 0.109, 0.0716], ["C", "1a", 0.9434, 0.2993, 0.3394], ["C", "1a", 0.9765, 0.8368, 0.4582], ["C", "1a", 0.9827, -0.0002, 0.5306], ["H", "1a", 0.0295, 0.0437, 0.9127], ["H", "1a", 0.0157, 0.5223, 0.9144], ["H", "1a", 0.1034, 0.7929, 0.4991], ["H", "1a", 0.0687, 0.6242, 0.206], ["H", "1a", 0.1151, 0.083, 0.6275], ["H", "1a", 0.1753, 0.3343, 0.5198], ["H", "1a", 0.2163, 0.3558, 0.831], ["H", "1a", 0.2778, 0.736, 0.9663], ["H", "1a", 0.2704, 0.9048, 0.9052], ["H", "1a", 0.3188, 0.5476, 0.4136], ["H", "1a", 0.4037, 0.9858, 0.5859], ["H", "1a", 0.4911, 0.873, 0.0239], ["H", "1a", 0.474, 0.0936, 0.4014], ["H", "1a", 0.5102, 0.3739, 0.3277], ["H", "1a", 0.5028, 0.8508, 0.6834], ["H", "1a", 0.5086, 0.699, 0.1931], ["H", "1a", 0.571, 0.3832, 0.6696], ["H", "1a", 0.606, 0.5412, 0.9489], ["H", "1a", 0.6496, 0.9946, 0.6628], ["H", "1a", 0.7458, 0.5086, 0.5467], ["H", "1a", 0.798, 0.6011, 0.2864], ["H", "1a", 0.8232, 0.1819, 0.5347], ["H", "1a", 0.8075, 0.8213, 0.1007], ["H", "1a", 0.9347, 0.7902, 0.6944], ["O", "1a", 0.0611, 0.3776, 0.5], ["O", "1a", 0.3039, 0.1966, 0.4448], ["N", "1a", 0.4256, 0.167, 0.8617], ["N", "1a", 0.4878, 0.0091, 0.3081], ["N", "1a", 0.4913, 0.2615, 0.0262], ["N", "1a", 0.7757, 0.3307, 0.2805]], "relaxed_in": "r²SCAN+rVV10", "starting_structure": "a measured one from the Crystallography Open Database"}, "values": {"band_gap_eV": 3.15, "gap_type": "indirect, but nearly direct", "valence_top_at": "zone-boundary point k = (0.5, 0, −0.5)", "conduction_bottom_at": "zone-boundary point k = (0.5, 0, 0)", "least_direct_gap_eV": 3.16, "least_direct_gap_at": "zone-boundary point k = (0.5, 0, −0.5)", "band_gap_with_spin_orbit_eV": 3.15}, "ground_state": {"method": "r²SCAN+rVV10", "program": "dft", "energy_above_hull_meV_per_atom": 189, "band_gap_eV": 2.49, "magnetic_order": "none"}, "notes_on_the_results": {"notes": ["Spin–orbit coupling doesn't change the gap in r²SCAN on this structure, and so is taken not to change HSE06's.", "The remaining notes are on the crystal's structure and ground state.", "Its volume ends 7% smaller than in the measured structure from which it began. The calculation leaves out thermal and zero-point expansion."]}, "run_times": {"this_property": ["HSE06 single point with band energies (60 atoms, 3×3×3 k-mesh, bands at 7 k-points): 24 s on 32 vCPUs (AMD EPYC).", "r²SCAN single point, 2 runs (60 atoms): 21 s (3×3×3 k-mesh) and 33 s (80 k-points) on 16 vCPUs (Intel Xeon).", "r²SCAN single point with band energies, 3 runs (60 atoms, 3×3×3 k-mesh): from 36 s (bands at 30 k-points) to 70 s (bands at 108 k-points) on 16 vCPUs (Intel Xeon), summing to 2.8 min.", "r²SCAN+SOC single point with band energies (60 atoms, 3×3×3 k-mesh, with a search for the band edges over many further k-points): 4.8 min on 16 vCPUs (Intel Xeon).", "Together these used 2.5 vCPU-hours.", "Of these, the runs added for a study of the band edges with spin–orbit coupling (methods run: r²SCAN, r²SCAN+SOC) used 2.3 vCPU-hours.", "A calculation may also rest on runs that weren't added for it."]}}